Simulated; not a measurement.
{"material": "TaV₂ on Ge(111)", "family": "metallic compounds on silicon and germanium", "design": {"semiconductor": "Ge", "face": "(111)", "contact": "TaV2"}, "name": "TaV₂ on Ge(111)", "semiconductor": "Ge", "semiconductor_face": "(111)", "contact": "TaV2", "contact_structure": "relaxed from COD 1527465", "contact_space_group": "Fd-3m", "spin": "none, so any magnetic order is left out", "terminating_element": null, "segregated_element": null, "method": "Periodic cells of alternating semiconductor and contact, each with two interfaces and its own orientation of the contact, which takes the strain. The learned potential PET-MAD chose each cell's endings and arrangement. Our DFT code then relaxed all but the semiconductor's middle in r²SCAN (PAW, 480 eV). A barrier joins r²SCAN's Fermi level to the bulk's HSE06 band edges through the electrostatic potential in that middle, with spin–orbit coupling in the valence edge. It and the interface energy are means of the cell's two interfaces. The interface energy is against the bulk semiconductor and the strained contact, whose strain energy is the learned potential's, at the chemical potentials given, which are in the middle of any range that is left free, and against the pure element for any added atoms. That with no reservoir has each cell at the potentials that favour it least, of those that the two crystals allow. A relaxation has settled once its forces are under 0.12 eV/Å and the next step promises under 0.03 eV, or once they are under 0.35 eV/Å and two steps have gained under 0.03 eV.", "check_against_measurements": {"summary": "This method failed its comparison with measurements on such contacts. Against published barriers of 12 compound contacts on Si and Ge, half of them sputtered nitrides and most with one reading, it was 0.30 eV off (root mean square). The difference between two contacts was 0.36 eV off, which is worse than the 0.26 eV of predicting none, and had the right sign in only 7 of 18 pairs that differ by 0.2 eV or more. Three of the nitrides, including the worst miss, had an amorphous layer at the interface, which the calculation lacks, but it fails without them too. SiGe and interface energies are unchecked. So these values are this method's, and aren't known to be a real contact's.", "properties": {}}, "known_limit": "In the comparison with measurements, six of the seven contacts on Ge whose electron barriers were calculated under 0.35 eV measure 0.49 to 0.60 eV. So a low calculated electron barrier on Ge, or a high one for holes, is probably not a real contact's.", "notes": ["every interface is clean and at 0 K; the search lets the outer 3 to 4 Å of each crystal mix, which for a reactive metal can take up most or all of the contact, as that may be only 11 Å thick", "the search is short and can miss the lowest arrangement, and the barriers have no image lowering or band bending", "the k-mesh is shifted to leave out the zone's centre, so states at a band's very edge aren't sampled; a negative barrier means that the Fermi level lies in the band, and its size is rough", "VASP supplied the band edges' small steps from the k-mesh to the true extrema, and the spin–orbit shift"], "caution": "Some of these results are doubtful; see the notes after them.", "electron_barrier_eV": 0.51, "hole_barrier_eV": 0.15, "hse06_band_gap_eV": 0.65, "interface_energy_J_per_m2": 0.22, "interface_energy_with_no_reservoir_J_per_m2": 0.3, "values_are": "means over the cells", "cells_without_a_result": 0, "barrier_standard_error_eV": 0.08, "barrier_standard_error_is": "from the 0.14 eV by which such a contact's cells usually scatter", "chemical_potentials_against_the_elements_eV": {"Ge": 0.0, "Ta": -0.18, "V": -0.09}, "cells": [{"contact_face": "(100)", "contact_strains_percent": [-2.1, -5.8], "area_angstrom2": 69.7, "formula": "Ge68Ta19V40", "electron_barrier_eV": 0.42, "hole_barrier_eV": 0.24, "interface_energy_J_per_m2": 0.25, "rough_electron_barriers_at_the_semiconductors_upper_and_lower_faces_from_the_field_in_its_middle_eV": [0.27, 0.56], "depth_of_the_deepest_atom_whose_bonding_differs_from_the_bulks_angstrom": 4.2, "k_mesh": [4, 4, 1], "largest_force_eV_per_angstrom": 0.101, "relaxation_settled": true, "thickest_mixed_layer_angstrom": 1.5, "contact_atoms": 59, "contact_atoms_over_3.6_angstrom_from_the_semiconductors": 27, "structure_from_the_learned_potential": {"lattice_angstrom": [[0.0, 6.951, 0.0], [-10.033, -3.476, 0.0], [-3.522, 0.319, 33.526]], "species": ["Ta", "Ta", "Ta", "V", "V", "V", "V", "V", "V", "Ta", "Ta", "Ta", "Ge", "V", "V", "V", "V", "V", "Ge", "Ge", "Ge", "V", "Ge", "Ge", "Ge", "Ge", "Ge", "Ge", "Ge", "Ge", "Ge", "Ge", "Ge", "Ge", "Ge", "Ge", "Ge", "Ge", "Ge", "Ge", "Ge", "Ge", "Ge", "Ge", "Ge", "Ge", "Ge", "Ge", "Ge", "Ge", "Ge", "Ge", "Ge", "Ge", "Ge", "Ge", "Ge", "Ge", "Ge", "Ge", "Ge", "Ge", "Ge", "Ge", "Ge", "Ge", "Ge", "Ge", "Ge", "Ge", "Ge", "Ge", "Ge", "Ge", "Ge", "Ge", "Ge", "Ge", "Ge", "Ge", "Ge", "Ge", "V", "V", "V", "Ge", "Ta", "Ge", "V", "Ge", "Ge", "Ta", "Ta", "Ta", "V", "V", "V", "V", "V", "V", "Ta", "Ta", "Ta", "V", "V", "V", "V", "V", "V", "Ta", "Ta", "Ta", "V", "V", "V", "V", "V", "V", "Ta", "Ta", "Ta", "V", "V", "V", "V", "V", "V"], "cartesian_positions_angstrom": [[-3.376, 2.85, -14.233], [-10.023, 2.828, -14.211], [-6.699, -0.612, -14.125], [-2.478, 5.405, -13.353], [-0.867, 3.752, -13.336], [-9.163, -1.52, -13.332], [-4.251, 0.218, -13.304], [-7.565, 3.76, -13.266], [-5.904, 1.964, -13.212], [-1.694, 1.076, -12.6], [-5.032, 4.598, -12.373], [-8.389, 1.12, -12.34], [-4.026, 2.106, -11.588], [-9.405, 3.706, -11.328], [-2.361, 3.762, -11.299], [-7.504, -1.338, -11.213], [-5.909, 0.203, -11.172], [-0.799, 5.609, -11.188], [-0.049, 2.749, -11.093], [-3.31, -0.766, -11.057], [-6.878, 2.953, -10.96], [-1.95, 1.244, -10.043], [-7.962, -0.009, -8.933], [-9.995, 3.43, -8.774], [-2.006, 3.614, -8.773], [-4.054, 0.019, -8.664], [-6.074, 3.483, -8.623], [-8.06, -2.268, -7.824], [-9.97, 1.138, -7.848], [-6.072, 1.165, -7.801], [-4.017, 4.65, -7.796], [-1.991, 1.225, -7.697], [-8.027, -2.317, -5.325], [-4.013, 4.634, -5.325], [-6.02, 1.158, -5.325], [0.0, 4.634, -5.325], [-2.007, 1.158, -5.325], [-6.02, -1.158, -4.506], [-2.007, 5.793, -4.506], [-4.013, 2.317, -4.506], [-8.027, 2.317, -4.506], [0.0, 2.317, -4.506], [-6.02, -1.158, -2.048], [-2.007, 5.793, -2.048], [-4.013, 2.317, -2.048], [-8.027, 2.317, -2.048], [0.0, 2.317, -2.048], [-4.013, 0.0, -1.229], [0.0, 6.951, -1.229], [-2.007, 3.476, -1.229], [-6.02, 3.476, -1.229], [-8.027, 0.0, -1.229], [-4.013, 0.0, 1.229], [0.0, 6.951, 1.229], [-2.007, 3.476, 1.229], [-6.02, 3.476, 1.229], [-8.027, 0.0, 1.229], [-2.007, 1.158, 2.048], [-8.027, -2.317, 2.048], [0.0, 4.634, 2.048], [-4.013, 4.634, 2.048], [-6.02, 1.158, 2.048], [-2.007, 1.158, 4.506], [-8.027, -2.317, 4.506], [0.0, 4.634, 4.506], [-4.013, 4.634, 4.506], [-6.02, 1.158, 4.506], [0.0, 2.317, 5.325], [-6.02, -1.158, 5.325], [-8.027, 2.317, 5.325], [-2.007, 5.793, 5.325], [-4.013, 2.317, 5.325], [-8.052, 2.398, 7.678], [-0.137, 2.377, 7.728], [-2.043, 5.824, 7.783], [-4.216, 2.339, 7.872], [-6.039, -1.131, 8.01], [-8.182, 0.12, 8.46], [-10.033, 3.529, 8.486], [-2.101, 3.524, 8.74], [-3.877, -0.011, 9.002], [-6.461, 3.475, 9.173], [-5.046, 5.094, 10.453], [-4.233, 2.422, 10.388], [-1.0, 5.864, 10.703], [-8.713, 1.419, 10.709], [-7.655, -1.175, 10.728], [-1.789, 1.379, 10.727], [-9.388, -2.977, 10.924], [-5.815, 0.715, 11.213], [-2.656, 4.216, 11.245], [-6.849, 3.163, 11.945], [-3.469, -0.271, 11.982], [-0.179, 3.153, 12.067], [-6.026, -1.192, 12.869], [-7.706, 0.536, 12.9], [-4.43, 4.018, 12.885], [-2.743, 2.305, 12.902], [-9.424, 2.331, 12.944], [-0.991, 0.506, 12.953], [-8.535, -2.053, 13.763], [-5.193, 1.428, 13.805], [-1.875, 4.894, 13.826], [-7.724, 2.282, 14.731], [-4.374, -1.178, 14.722], [-1.029, 2.29, 14.748], [-6.066, 4.008, 14.729], [-2.692, 0.55, 14.75], [-9.398, 0.554, 14.753], [-3.542, 3.163, 15.632], [-0.188, 6.638, 15.675], [-6.885, -0.322, 15.627], [-7.726, 4.028, 16.564], [-4.371, 0.551, 16.546], [-1.033, 4.026, 16.578], [-6.059, 2.279, 16.547], [-2.695, 5.765, 16.567], [-9.392, -1.18, 16.58], [-5.211, 4.893, 17.448], [-1.854, 1.428, 17.482], [-8.572, 1.42, 17.498], [-7.733, -1.198, 18.388], [-4.366, 2.289, 18.341], [-1.034, 5.764, 18.424], [-6.067, 0.528, 18.349], [-2.7, 4.032, 18.41], [-9.403, -2.919, 18.44]]}, "structure_relaxed_in_r2scan": {"lattice_angstrom": [[0.0, 6.951, 0.0], [-10.033, -3.476, 0.0], [-3.447, 0.343, 33.509]], "species": ["Ta", "Ta", "Ta", "V", "V", "V", "V", "V", "V", "Ta", "Ta", "Ta", "Ge", "V", "V", "V", "V", "V", "Ge", "Ge", "Ge", "V", "Ge", "Ge", "Ge", "Ge", "Ge", "Ge", "Ge", "Ge", "Ge", "Ge", "Ge", "Ge", "Ge", "Ge", "Ge", "Ge", "Ge", "Ge", "Ge", "Ge", "Ge", "Ge", "Ge", "Ge", "Ge", "Ge", "Ge", "Ge", "Ge", "Ge", "Ge", "Ge", "Ge", "Ge", "Ge", "Ge", "Ge", "Ge", "Ge", "Ge", "Ge", "Ge", "Ge", "Ge", "Ge", "Ge", "Ge", "Ge", "Ge", "Ge", "Ge", "Ge", "Ge", "Ge", "Ge", "Ge", "Ge", "Ge", "Ge", "Ge", "V", "V", "V", "Ge", "Ta", "Ge", "V", "Ge", "Ge", "Ta", "Ta", "Ta", "V", "V", "V", "V", "V", "V", "Ta", "Ta", "Ta", "V", "V", "V", "V", "V", "V", "Ta", "Ta", "Ta", "V", "V", "V", "V", "V", "V", "Ta", "Ta", "Ta", "V", "V", "V", "V", "V", "V"], "cartesian_positions_angstrom": [[-3.424, 2.85, -14.193], [-10.084, 2.812, -14.181], [-6.738, -0.617, -14.097], [-2.527, 5.394, -13.291], [-0.916, 3.73, -13.321], [-9.221, -1.544, -13.321], [-4.277, 0.221, -13.246], [-7.606, 3.756, -13.244], [-5.948, 1.952, -13.182], [-1.738, 1.082, -12.564], [-5.078, 4.619, -12.337], [-8.429, 1.108, -12.338], [-4.118, 2.114, -11.493], [-9.45, 3.706, -11.348], [-2.393, 3.738, -11.29], [-7.543, -1.371, -11.223], [-5.948, 0.176, -11.163], [-0.885, 5.552, -11.202], [-0.07, 2.746, -11.063], [-3.358, -0.769, -10.962], [-6.938, 2.94, -10.927], [-1.971, 1.26, -10.029], [-7.917, -0.022, -8.936], [-9.948, 3.448, -8.806], [-1.957, 3.695, -8.788], [-4.018, 0.055, -8.63], [-6.067, 3.508, -8.617], [-8.054, -2.262, -7.801], [-9.921, 1.155, -7.841], [-6.047, 1.183, -7.805], [-4.0, 4.663, -7.803], [-1.885, 1.251, -7.696], [-8.027, -2.317, -5.325], [-4.013, 4.634, -5.325], [-6.02, 1.158, -5.325], [0.0, 4.634, -5.325], [-2.007, 1.158, -5.325], [-6.02, -1.158, -4.506], [-2.007, 5.793, -4.506], [-4.013, 2.317, -4.506], [-8.027, 2.317, -4.506], [0.0, 2.317, -4.506], [-6.02, -1.158, -2.048], [-2.007, 5.793, -2.048], [-4.013, 2.317, -2.048], [-8.027, 2.317, -2.048], [0.0, 2.317, -2.048], [-4.013, 0.0, -1.229], [0.0, 6.951, -1.229], [-2.007, 3.476, -1.229], [-6.02, 3.476, -1.229], [-8.027, 0.0, -1.229], [-4.013, 0.0, 1.229], [0.0, 6.951, 1.229], [-2.007, 3.476, 1.229], [-6.02, 3.476, 1.229], [-8.027, 0.0, 1.229], [-2.007, 1.158, 2.048], [-8.027, -2.317, 2.048], [0.0, 4.634, 2.048], [-4.013, 4.634, 2.048], [-6.02, 1.158, 2.048], [-2.007, 1.158, 4.506], [-8.027, -2.317, 4.506], [0.0, 4.634, 4.506], [-4.013, 4.634, 4.506], [-6.02, 1.158, 4.506], [0.0, 2.317, 5.325], [-6.02, -1.158, 5.325], [-8.027, 2.317, 5.325], [-2.007, 5.793, 5.325], [-4.013, 2.317, 5.325], [-8.088, 2.401, 7.69], [-0.21, 2.348, 7.749], [-2.078, 5.806, 7.782], [-4.374, 2.201, 7.842], [-6.07, -1.127, 8.014], [-8.229, 0.098, 8.447], [-10.074, 3.498, 8.534], [-2.248, 3.452, 8.674], [-3.886, -0.041, 9.018], [-6.44, 3.438, 9.195], [-5.074, 5.093, 10.466], [-4.187, 2.417, 10.383], [-0.911, 5.911, 10.818], [-8.645, 1.404, 10.695], [-7.66, -1.178, 10.769], [-1.747, 1.434, 10.684], [-9.371, -2.933, 10.956], [-5.827, 0.733, 11.202], [-2.59, 4.24, 11.18], [-6.834, 3.199, 11.969], [-3.451, -0.246, 11.912], [-0.16, 3.172, 12.093], [-5.978, -1.177, 12.857], [-7.691, 0.564, 12.918], [-4.386, 4.025, 12.838], [-2.724, 2.328, 12.869], [-9.375, 2.356, 12.94], [-0.972, 0.546, 12.934], [-8.511, -2.024, 13.777], [-5.17, 1.439, 13.802], [-1.839, 4.924, 13.817], [-7.693, 2.303, 14.733], [-4.338, -1.174, 14.696], [-1.012, 2.313, 14.736], [-6.031, 4.033, 14.716], [-2.675, 0.561, 14.715], [-9.361, 0.576, 14.753], [-3.52, 3.172, 15.621], [-0.167, 6.659, 15.666], [-6.851, -0.306, 15.63], [-7.706, 4.045, 16.578], [-4.346, 0.561, 16.544], [-1.004, 4.044, 16.579], [-6.033, 2.299, 16.553], [-2.67, 5.777, 16.557], [-9.362, -1.162, 16.584], [-5.184, 4.908, 17.465], [-1.831, 1.436, 17.494], [-8.542, 1.443, 17.525], [-7.704, -1.168, 18.424], [-4.346, 2.302, 18.358], [-1.009, 5.795, 18.44], [-6.038, 0.549, 18.38], [-2.666, 4.047, 18.411], [-9.37, -2.9, 18.463]]}}, {"contact_face": "(111)", "contact_strains_percent": [5.8, 5.8], "area_angstrom2": 97.6, "formula": "Ge110Ta24V61", "electron_barrier_eV": 0.56, "hole_barrier_eV": 0.09, "interface_energy_J_per_m2": 0.18, "rough_electron_barriers_at_the_semiconductors_upper_and_lower_faces_from_the_field_in_its_middle_eV": [0.4, 0.72], "depth_of_the_deepest_atom_whose_bonding_differs_from_the_bulks_angstrom": 4.1, "k_mesh": [4, 4, 1], "largest_force_eV_per_angstrom": 0.018, "relaxation_settled": true, "thickest_mixed_layer_angstrom": 2.2, "contact_atoms": 85, "contact_atoms_over_3.6_angstrom_from_the_semiconductors": 50, "structure_from_the_learned_potential": {"lattice_angstrom": [[-2.007, 10.427, 0.0], [-8.027, -6.951, 0.0], [1.403, 7.198, 38.253]], "species": ["Ta", "Ta", "Ta", "Ta", "V", "V", "V", "V", "Ta", "Ta", "Ta", "Ta", "Ge", "V", "V", "V", "V", "V", "V", "V", "V", "V", "V", "V", "Ge", "Ge", "Ge", "Ge", "V", "Ge", "Ge", "Ge", "Ge", "Ge", "Ge", "Ge", "Ge", "Ge", "Ge", "Ge", "Ge", "Ge", "Ge", "Ge", "Ge", "Ge", "Ge", "Ge", "Ge", "Ge", "Ge", "Ge", "Ge", "Ge", "Ge", "Ge", "Ge", "Ge", "Ge", "Ge", "Ge", "Ge", "Ge", "Ge", "Ge", "Ge", "Ge", "Ge", "Ge", "Ge", "Ge", "Ge", "Ge", "Ge", "Ge", "Ge", "Ge", "Ge", "Ge", "Ge", "Ge", "Ge", "Ge", "Ge", "Ge", "Ge", "Ge", "Ge", "Ge", "Ge", "Ge", "Ge", "Ge", "Ge", "Ge", "Ge", "Ge", "Ge", "Ge", "Ge", "Ge", "Ge", "Ge", "Ge", "Ge", "Ge", "Ge", "Ge", "Ge", "Ge", "Ge", "Ge", "Ge", "Ge", "Ge", "Ge", "Ge", "Ge", "Ge", "Ge", "Ge", "Ge", "V", "Ge", "Ge", "Ge", "Ge", "Ge", "Ge", "Ge", "Ge", "Ge", "Ge", "Ge", "Ge", "V", "V", "V", "V", "V", "V", "V", "V", "V", "V", "V", "V", "Ta", "Ta", "Ta", "Ta", "V", "V", "V", "V", "Ta", "Ta", "Ta", "Ta", "V", "V", "V", "V", "V", "V", "V", "V", "V", "V", "V", "V", "Ta", "Ta", "Ta", "Ta", "V", "V", "V", "V", "Ta", "Ta", "Ta", "Ta", "V", "V", "V", "V", "V", "V", "V", "V", "V", "V", "V", "V"], "cartesian_positions_angstrom": [[-0.458, 2.459, -15.908], [-9.49, 0.728, -15.848], [-5.467, 4.266, -15.808], [-4.483, -0.996, -15.806], [-7.431, -1.474, -15.371], [-8.507, 3.684, -15.349], [-3.454, 1.921, -15.339], [-4.494, 7.124, -15.296], [-1.465, -0.423, -15.027], [-6.48, 1.333, -15.042], [-5.484, -3.852, -14.962], [-2.456, 4.807, -14.914], [-8.016, -3.089, -13.65], [-8.98, 2.122, -13.524], [-1.902, 2.101, -13.435], [-7.004, 3.954, -13.392], [-4.484, 3.101, -13.392], [-4.004, 0.471, -13.375], [-2.95, 7.453, -13.354], [-5.004, 5.654, -13.234], [-8.523, -0.439, -13.271], [-7.467, -5.627, -13.267], [-3.492, -2.123, -13.201], [-5.961, -1.256, -13.126], [-6.498, 1.379, -12.468], [-1.519, -0.507, -12.445], [-5.242, -3.959, -12.384], [-2.774, 5.087, -12.212], [-1.235, 3.401, -11.368], [-3.452, 1.992, -11.346], [-8.354, 3.285, -11.337], [-5.656, 3.788, -11.181], [-9.52, 0.924, -11.228], [-4.358, 7.158, -11.165], [-4.224, -0.663, -11.128], [-7.568, -1.024, -11.001], [-0.53, 1.049, -10.829], [-6.838, -3.442, -10.684], [-1.937, 3.493, -8.859], [-3.987, -0.056, -8.701], [-5.932, 3.52, -8.698], [-4.049, 6.938, -8.697], [-7.955, -0.089, -8.685], [-0.06, 0.062, -8.576], [-6.048, -3.477, -8.409], [-1.989, 8.092, -7.905], [-5.982, 1.157, -7.871], [-3.91, 4.617, -7.834], [-7.998, 4.593, -7.788], [-2.051, 1.248, -7.769], [-3.997, -2.327, -7.761], [-8.087, -2.343, -7.692], [-8.027, -2.317, -5.325], [-2.007, 8.11, -5.325], [-6.02, 1.158, -5.325], [-8.027, 4.634, -5.325], [-2.007, 1.158, -5.325], [-4.013, 4.634, -5.325], [-4.013, -2.317, -5.325], [-6.02, -1.158, -4.506], [-8.027, 2.317, -4.506], [-4.013, 2.317, -4.506], [-6.02, 5.793, -4.506], [-8.027, -4.634, -4.506], [-2.007, 5.793, -4.506], [-2.007, -1.158, -4.506], [-6.02, -1.158, -2.048], [-8.027, 2.317, -2.048], [-4.013, 2.317, -2.048], [-6.02, 5.793, -2.048], [-8.027, -4.634, -2.048], [-2.007, 5.793, -2.048], [-2.007, -1.158, -2.048], [-4.013, 0.0, -1.229], [-6.02, 3.476, -1.229], [-2.007, 3.476, -1.229], [-4.013, 6.951, -1.229], [-6.02, -3.476, -1.229], [-8.027, 0.0, -1.229], [-2.007, 10.427, -1.229], [-4.013, 0.0, 1.229], [-6.02, 3.476, 1.229], [-2.007, 3.476, 1.229], [-4.013, 6.951, 1.229], [-6.02, -3.476, 1.229], [-8.027, 0.0, 1.229], [0.0, 0.0, 1.229], [-2.007, 1.158, 2.048], [-4.013, 4.634, 2.048], [-8.027, -2.317, 2.048], [-2.007, 8.11, 2.048], [-4.013, -2.317, 2.048], [-6.02, 1.158, 2.048], [-8.027, 4.634, 2.048], [-2.007, 1.158, 4.506], [-4.013, 4.634, 4.506], [-8.027, -2.317, 4.506], [-2.007, 8.11, 4.506], [-4.013, -2.317, 4.506], [-6.02, 1.158, 4.506], [-8.027, 4.634, 4.506], [-8.027, -4.634, 5.325], [-2.007, 5.793, 5.325], [-6.02, -1.158, 5.325], [-8.027, 2.317, 5.325], [-2.007, -1.158, 5.325], [-4.013, 2.317, 5.325], [-6.02, 5.793, 5.325], [-6.136, -1.082, 7.76], [-8.069, 2.17, 7.767], [-1.986, -1.178, 7.772], [-1.873, 5.859, 7.774], [-8.016, -4.62, 7.796], [-4.006, 2.331, 7.832], [-6.054, 5.772, 7.846], [-6.038, -3.375, 8.584], [-1.961, 3.544, 8.592], [-3.958, 6.87, 8.583], [-6.11, 3.392, 8.591], [-4.106, 0.0, 8.628], [-9.979, 3.47, 8.643], [-8.032, -0.004, 9.02], [-1.992, -1.025, 10.274], [-9.715, 2.385, 10.932], [-1.323, 3.822, 10.939], [-4.857, 0.139, 10.952], [-6.099, -2.839, 10.978], [-3.552, 6.493, 10.968], [-6.542, 3.02, 10.984], [-6.104, 5.688, 11.111], [-1.986, 1.221, 11.059], [-8.086, -0.12, 11.971], [-4.081, 3.341, 12.104], [-7.077, -5.332, 12.121], [-3.176, -1.966, 12.188], [-2.125, 5.167, 12.924], [-2.536, 7.78, 12.95], [-5.642, -1.097, 12.974], [-7.692, -2.735, 12.972], [-8.448, 2.493, 12.976], [-5.989, 1.51, 12.978], [-1.012, -0.167, 13.036], [-3.542, 0.685, 13.073], [-1.556, 2.487, 13.135], [-5.105, -3.642, 13.194], [-4.617, 5.94, 13.212], [-6.556, 4.244, 13.208], [-8.076, -0.134, 14.626], [-4.058, 3.326, 14.713], [-7.081, -5.351, 14.722], [-3.057, -1.884, 14.745], [-3.039, 6.26, 15.035], [-6.114, -2.449, 15.059], [-2.061, 1.003, 15.061], [-7.051, 2.721, 15.054], [-2.045, 9.124, 15.508], [-5.072, 0.431, 15.517], [-1.062, 3.935, 15.524], [-6.074, 5.652, 15.604], [-7.084, -1.302, 17.014], [-3.057, 2.172, 17.062], [-8.079, 3.904, 17.059], [-4.052, 7.387, 17.068], [-6.59, -3.898, 17.063], [-2.556, -0.42, 17.06], [-7.576, 1.306, 17.007], [-3.557, 4.788, 17.061], [-4.578, -2.163, 17.073], [-0.563, 1.306, 17.06], [-5.572, 3.037, 17.062], [-1.558, 6.525, 17.009], [-5.072, 0.442, 18.488], [-1.06, 3.915, 18.502], [-6.075, 5.646, 18.511], [-2.047, 9.13, 18.491], [-7.087, -5.357, 18.998], [-3.059, -1.875, 18.989], [-8.088, -0.149, 18.969], [-4.064, 3.331, 18.992], [-6.089, -2.463, 19.457], [-2.055, 1.026, 19.475], [-7.08, 2.754, 19.447], [-3.054, 6.223, 19.464], [-8.082, -4.205, 20.951], [-4.073, -0.711, 20.889], [-9.085, 1.005, 20.897], [-5.073, 4.502, 20.918], [-9.582, 3.628, 20.935], [-5.571, 7.106, 20.874], [-8.596, -1.612, 20.911], [-4.576, 1.887, 20.931], [-7.584, 5.366, 20.922], [-3.547, 8.844, 20.905], [-6.58, 0.138, 20.89], [-2.558, 3.625, 20.953]]}, "structure_relaxed_in_r2scan": {"lattice_angstrom": [[-2.007, 10.427, 0.0], [-8.027, -6.951, 0.0], [1.419, 7.223, 38.159]], "species": ["Ta", "Ta", "Ta", "Ta", "V", "V", "V", "V", "Ta", "Ta", "Ta", "Ta", "Ge", "V", "V", "V", "V", "V", "V", "V", "V", "V", "V", "V", "Ge", "Ge", "Ge", "Ge", "V", "Ge", "Ge", "Ge", "Ge", "Ge", "Ge", "Ge", "Ge", "Ge", "Ge", "Ge", "Ge", "Ge", "Ge", "Ge", "Ge", "Ge", "Ge", "Ge", "Ge", "Ge", "Ge", "Ge", "Ge", "Ge", "Ge", "Ge", "Ge", "Ge", "Ge", "Ge", "Ge", "Ge", "Ge", "Ge", "Ge", "Ge", "Ge", "Ge", "Ge", "Ge", "Ge", "Ge", "Ge", "Ge", "Ge", "Ge", "Ge", "Ge", "Ge", "Ge", "Ge", "Ge", "Ge", "Ge", "Ge", "Ge", "Ge", "Ge", "Ge", "Ge", "Ge", "Ge", "Ge", "Ge", "Ge", "Ge", "Ge", "Ge", "Ge", "Ge", "Ge", "Ge", "Ge", "Ge", "Ge", "Ge", "Ge", "Ge", "Ge", "Ge", "Ge", "Ge", "Ge", "Ge", "Ge", "Ge", "Ge", "Ge", "Ge", "Ge", "Ge", "Ge", "V", "Ge", "Ge", "Ge", "Ge", "Ge", "Ge", "Ge", "Ge", "Ge", "Ge", "Ge", "Ge", "V", "V", "V", "V", "V", "V", "V", "V", "V", "V", "V", "V", "Ta", "Ta", "Ta", "Ta", "V", "V", "V", "V", "Ta", "Ta", "Ta", "Ta", "V", "V", "V", "V", "V", "V", "V", "V", "V", "V", "V", "V", "Ta", "Ta", "Ta", "Ta", "V", "V", "V", "V", "Ta", "Ta", "Ta", "Ta", "V", "V", "V", "V", "V", "V", "V", "V", "V", "V", "V", "V"], "cartesian_positions_angstrom": [[-0.474, 2.436, -15.891], [-9.491, 0.705, -15.835], [-5.48, 4.231, -15.785], [-4.5, -1.004, -15.772], [-7.443, -1.474, -15.335], [-8.491, 3.658, -15.338], [-3.483, 1.907, -15.333], [-4.499, 7.092, -15.278], [-1.468, -0.424, -14.986], [-6.49, 1.322, -15.003], [-5.485, -3.875, -14.929], [-2.484, 4.79, -14.859], [-8.004, -3.115, -13.629], [-9.002, 2.157, -13.499], [-1.901, 2.087, -13.414], [-7.001, 3.925, -13.375], [-4.466, 3.084, -13.37], [-3.997, 0.442, -13.342], [-3.024, 7.461, -13.371], [-5.038, 5.643, -13.241], [-8.535, -0.479, -13.272], [-7.489, -5.65, -13.249], [-3.518, -2.124, -13.158], [-5.975, -1.288, -13.067], [-6.498, 1.332, -12.471], [-1.534, -0.496, -12.42], [-5.276, -3.998, -12.354], [-2.827, 5.119, -12.165], [-1.256, 3.465, -11.385], [-3.416, 1.98, -11.333], [-8.38, 3.344, -11.323], [-5.62, 3.874, -11.187], [-9.566, 0.922, -11.338], [-4.402, 7.136, -11.152], [-4.269, -0.664, -11.096], [-7.661, -1.007, -10.96], [-0.583, 1.118, -10.828], [-6.849, -3.408, -10.664], [-1.932, 3.493, -8.866], [-3.999, -0.057, -8.663], [-5.943, 3.528, -8.688], [-4.047, 6.929, -8.673], [-7.965, -0.089, -8.635], [-0.042, 0.06, -8.574], [-6.043, -3.455, -8.388], [-1.997, 8.091, -7.896], [-5.992, 1.161, -7.862], [-3.907, 4.6, -7.824], [-7.999, 4.61, -7.786], [-2.045, 1.246, -7.772], [-3.985, -2.324, -7.751], [-8.091, -2.349, -7.681], [-8.027, -2.317, -5.325], [-2.007, 8.11, -5.325], [-6.02, 1.158, -5.325], [-8.027, 4.634, -5.325], [-2.007, 1.158, -5.325], [-4.013, 4.634, -5.325], [-4.013, -2.317, -5.325], [-6.02, -1.158, -4.506], [-8.027, 2.317, -4.506], [-4.013, 2.317, -4.506], [-6.02, 5.793, -4.506], [-8.027, -4.634, -4.506], [-2.007, 5.793, -4.506], [-2.007, -1.158, -4.506], [-6.02, -1.158, -2.048], [-8.027, 2.317, -2.048], [-4.013, 2.317, -2.048], [-6.02, 5.793, -2.048], [-8.027, -4.634, -2.048], [-2.007, 5.793, -2.048], [-2.007, -1.158, -2.048], [-4.013, 0.0, -1.229], [-6.02, 3.476, -1.229], [-2.007, 3.476, -1.229], [-4.013, 6.951, -1.229], [-6.02, -3.476, -1.229], [-8.027, 0.0, -1.229], [-2.007, 10.427, -1.229], [-4.013, 0.0, 1.229], [-6.02, 3.476, 1.229], [-2.007, 3.476, 1.229], [-4.013, 6.951, 1.229], [-6.02, -3.476, 1.229], [-8.027, 0.0, 1.229], [0.0, 0.0, 1.229], [-2.007, 1.158, 2.048], [-4.013, 4.634, 2.048], [-8.027, -2.317, 2.048], [-2.007, 8.11, 2.048], [-4.013, -2.317, 2.048], [-6.02, 1.158, 2.048], [-8.027, 4.634, 2.048], [-2.007, 1.158, 4.506], [-4.013, 4.634, 4.506], [-8.027, -2.317, 4.506], [-2.007, 8.11, 4.506], [-4.013, -2.317, 4.506], [-6.02, 1.158, 4.506], [-8.027, 4.634, 4.506], [-8.027, -4.634, 5.325], [-2.007, 5.793, 5.325], [-6.02, -1.158, 5.325], [-8.027, 2.317, 5.325], [-2.007, -1.158, 5.325], [-4.013, 2.317, 5.325], [-6.02, 5.793, 5.325], [-6.105, -1.089, 7.758], [-8.045, 2.17, 7.767], [-1.95, -1.189, 7.745], [-1.879, 5.856, 7.768], [-8.0, -4.623, 7.797], [-4.001, 2.342, 7.83], [-6.04, 5.781, 7.837], [-6.014, -3.379, 8.584], [-1.94, 3.539, 8.578], [-3.953, 6.859, 8.622], [-6.099, 3.412, 8.591], [-4.109, 0.036, 8.66], [-9.968, 3.449, 8.596], [-8.013, -0.017, 8.99], [-2.104, -0.992, 10.216], [-9.818, 2.504, 10.936], [-1.309, 3.836, 10.936], [-4.901, 0.249, 10.956], [-6.114, -2.805, 10.976], [-3.436, 6.461, 10.988], [-6.581, 2.996, 10.981], [-6.083, 5.687, 11.167], [-1.984, 1.219, 11.095], [-8.085, -0.105, 11.897], [-4.097, 3.346, 12.177], [-7.086, -5.31, 12.181], [-3.147, -1.982, 12.162], [-2.14, 5.167, 12.906], [-2.51, 7.786, 12.948], [-5.644, -1.083, 12.943], [-7.696, -2.729, 12.956], [-8.466, 2.513, 12.945], [-5.985, 1.524, 12.983], [-0.996, -0.141, 13.091], [-3.565, 0.682, 13.101], [-1.587, 2.511, 13.133], [-5.124, -3.622, 13.189], [-4.584, 5.948, 13.22], [-6.546, 4.23, 13.207], [-8.079, -0.132, 14.57], [-4.071, 3.331, 14.725], [-7.083, -5.335, 14.73], [-3.057, -1.893, 14.716], [-3.037, 6.273, 15.02], [-6.118, -2.444, 15.033], [-2.061, 1.009, 15.064], [-7.06, 2.728, 15.033], [-2.046, 9.126, 15.504], [-5.082, 0.427, 15.507], [-1.067, 3.937, 15.516], [-6.079, 5.66, 15.617], [-7.09, -1.292, 16.959], [-3.053, 2.177, 17.015], [-8.076, 3.901, 17.014], [-4.046, 7.397, 17.02], [-6.592, -3.89, 17.019], [-2.555, -0.419, 17.006], [-7.582, 1.301, 16.952], [-3.551, 4.8, 17.018], [-4.588, -2.156, 17.02], [-0.568, 1.311, 17.012], [-5.577, 3.041, 17.015], [-1.554, 6.531, 16.956], [-5.078, 0.443, 18.442], [-1.062, 3.919, 18.456], [-6.077, 5.651, 18.463], [-2.053, 9.127, 18.449], [-7.085, -5.354, 18.954], [-3.059, -1.856, 18.938], [-8.084, -0.144, 18.919], [-4.058, 3.335, 18.951], [-6.09, -2.449, 19.419], [-2.054, 1.029, 19.435], [-7.083, 2.752, 19.411], [-3.049, 6.232, 19.431], [-8.08, -4.201, 20.908], [-4.076, -0.696, 20.854], [-9.08, 1.014, 20.868], [-5.07, 4.517, 20.876], [-9.579, 3.628, 20.891], [-5.567, 7.106, 20.843], [-8.592, -1.604, 20.881], [-4.567, 1.89, 20.877], [-7.573, 5.374, 20.875], [-3.542, 8.848, 20.862], [-6.574, 0.148, 20.852], [-2.557, 3.634, 20.911]]}}, {"contact_face": "(111)", "contact_strains_percent": [5.8, 5.8], "area_angstrom2": 97.6, "formula": "Ge108Ta24V62", "electron_barrier_eV": 0.54, "hole_barrier_eV": 0.11, "interface_energy_J_per_m2": 0.24, "rough_electron_barriers_at_the_semiconductors_upper_and_lower_faces_from_the_field_in_its_middle_eV": [0.46, 0.63], "depth_of_the_deepest_atom_whose_bonding_differs_from_the_bulks_angstrom": 4.1, "k_mesh": [4, 4, 1], "largest_force_eV_per_angstrom": 0.079, "relaxation_settled": true, "thickest_mixed_layer_angstrom": 2.1, "contact_atoms": 86, "contact_atoms_over_3.6_angstrom_from_the_semiconductors": 52, "structure_from_the_learned_potential": {"lattice_angstrom": [[-2.007, 10.427, 0.0], [-8.027, -6.951, 0.0], [-0.453, 1.655, 38.149]], "species": ["Ta", "Ta", "Ta", "Ta", "V", "V", "V", "V", "Ta", "Ta", "Ta", "Ta", "V", "V", "V", "V", "V", "V", "V", "V", "V", "V", "V", "V", "Ge", "Ge", "Ge", "Ge", "Ge", "Ge", "Ge", "Ge", "Ge", "Ge", "Ge", "Ge", "Ge", "Ge", "Ge", "Ge", "Ge", "Ge", "Ge", "Ge", "Ge", "Ge", "Ge", "Ge", "Ge", "Ge", "Ge", "Ge", "Ge", "Ge", "Ge", "Ge", "Ge", "Ge", "Ge", "Ge", "Ge", "Ge", "Ge", "Ge", "Ge", "Ge", "Ge", "Ge", "Ge", "Ge", "Ge", "Ge", "Ge", "Ge", "Ge", "Ge", "Ge", "Ge", "Ge", "Ge", "Ge", "Ge", "Ge", "Ge", "Ge", "Ge", "Ge", "Ge", "Ge", "Ge", "Ge", "Ge", "Ge", "Ge", "Ge", "Ge", "Ge", "Ge", "Ge", "Ge", "Ge", "Ge", "Ge", "Ge", "Ge", "Ge", "Ge", "Ge", "Ge", "Ge", "Ge", "Ge", "Ge", "Ge", "Ge", "Ge", "Ge", "Ge", "Ge", "Ge", "V", "Ge", "V", "Ge", "Ge", "Ge", "Ge", "Ge", "Ge", "Ge", "Ge", "Ge", "Ge", "Ge", "V", "V", "V", "V", "V", "V", "V", "V", "V", "V", "V", "V", "Ta", "Ta", "Ta", "Ta", "V", "V", "V", "V", "Ta", "Ta", "Ta", "Ta", "V", "V", "V", "V", "V", "V", "V", "V", "V", "V", "V", "V", "Ta", "Ta", "Ta", "Ta", "V", "V", "V", "V", "Ta", "Ta", "Ta", "Ta", "V", "V", "V", "V", "V", "V", "V", "V", "V", "V", "V", "V"], "cartesian_positions_angstrom": [[-8.019, 2.326, -15.655], [-3.003, 0.628, -15.575], [-7.051, -2.907, -15.576], [-3.973, 5.782, -15.577], [-4.009, -2.311, -15.156], [-4.984, 2.936, -15.065], [-8.065, -5.78, -15.065], [-9.011, -0.613, -15.066], [-6.018, 0.015, -14.788], [-7.019, 5.214, -14.787], [-2.995, 8.698, -14.787], [-1.999, 3.484, -14.635], [-3.511, -0.836, -13.272], [-5.531, -2.609, -13.272], [-4.994, 6.95, -13.275], [-8.514, 0.912, -13.247], [-6.553, 2.615, -13.251], [-9.003, 3.456, -13.247], [-4.436, 4.488, -12.966], [-1.65, 0.877, -12.967], [-7.944, -1.857, -12.969], [-4.077, 1.851, -12.943], [-7.575, -4.446, -12.942], [-2.376, 6.103, -12.942], [-3.011, 8.725, -12.199], [-6.036, -0.0, -12.201], [-6.996, 5.214, -12.2], [-2.0, 3.488, -11.963], [-4.01, -2.306, -11.227], [-8.023, 2.327, -11.118], [-8.371, -0.284, -10.994], [-8.1, -6.48, -10.998], [-5.582, 3.325, -10.999], [-6.393, -3.372, -10.968], [-3.738, 0.29, -10.97], [-3.905, 6.592, -10.969], [-2.001, 3.479, -9.018], [-0.04, 0.066, -8.585], [-8.054, -0.075, -8.58], [-5.934, 3.481, -8.584], [-6.084, -3.454, -8.547], [-3.951, 0.049, -8.547], [-3.991, 6.881, -8.547], [-4.008, -2.317, -7.811], [-8.004, 4.624, -7.803], [-6.03, 1.147, -7.803], [-2.001, 8.13, -7.803], [-3.885, 4.56, -7.775], [-1.998, 1.306, -7.775], [-8.148, -2.388, -7.774], [-8.027, -2.317, -5.325], [-2.007, 8.11, -5.325], [-6.02, 1.158, -5.325], [-8.027, 4.634, -5.325], [-2.007, 1.158, -5.325], [-4.013, 4.634, -5.325], [-4.013, -2.317, -5.325], [-6.02, -1.158, -4.506], [-8.027, 2.317, -4.506], [-4.013, 2.317, -4.506], [-6.02, 5.793, -4.506], [-8.027, -4.634, -4.506], [-2.007, 5.793, -4.506], [-2.007, -1.158, -4.506], [-6.02, -1.158, -2.048], [-8.027, 2.317, -2.048], [-4.013, 2.317, -2.048], [-6.02, 5.793, -2.048], [-8.027, -4.634, -2.048], [-2.007, 5.793, -2.048], [-2.007, -1.158, -2.048], [-4.013, 0.0, -1.229], [-6.02, 3.476, -1.229], [-2.007, 3.476, -1.229], [-4.013, 6.951, -1.229], [-6.02, -3.476, -1.229], [-8.027, 0.0, -1.229], [-2.007, 10.427, -1.229], [-4.013, 0.0, 1.229], [-6.02, 3.476, 1.229], [-2.007, 3.476, 1.229], [-4.013, 6.951, 1.229], [-6.02, -3.476, 1.229], [-8.027, 0.0, 1.229], [0.0, 0.0, 1.229], [-2.007, 1.158, 2.048], [-4.013, 4.634, 2.048], [-8.027, -2.317, 2.048], [-2.007, 8.11, 2.048], [-4.013, -2.317, 2.048], [-6.02, 1.158, 2.048], [-8.027, 4.634, 2.048], [-2.007, 1.158, 4.506], [-4.013, 4.634, 4.506], [-8.027, -2.317, 4.506], [-2.007, 8.11, 4.506], [-4.013, -2.317, 4.506], [-6.02, 1.158, 4.506], [-8.027, 4.634, 4.506], [-8.027, -4.634, 5.325], [-2.007, 5.793, 5.325], [-6.02, -1.158, 5.325], [-8.027, 2.317, 5.325], [-2.007, -1.158, 5.325], [-4.013, 2.317, 5.325], [-6.02, 5.793, 5.325], [-6.008, -1.109, 7.706], [-8.045, -4.626, 7.736], [-6.004, 5.806, 7.788], [-3.936, 2.331, 7.81], [-1.976, -1.123, 7.818], [-8.096, 2.443, 7.81], [-1.997, 5.757, 7.904], [-6.037, -3.432, 8.431], [-4.039, -0.023, 8.628], [-4.031, 6.999, 8.65], [-7.972, -0.018, 8.702], [-5.92, 3.518, 8.702], [-1.958, 3.431, 8.842], [-0.085, 0.131, 8.908], [-7.844, 2.217, 10.284], [-7.014, -3.341, 10.664], [-1.012, 2.178, 10.944], [-7.249, -0.75, 11.008], [-5.367, 4.123, 11.045], [-4.383, 7.377, 11.05], [-4.422, -0.469, 11.063], [-1.767, 8.113, 11.132], [-8.806, 4.233, 11.165], [-3.513, 2.187, 11.226], [-2.405, 5.047, 12.209], [-1.453, 0.001, 12.25], [-6.44, 1.686, 12.285], [-5.278, -3.595, 12.312], [-7.987, -2.648, 13.077], [-4.944, 5.9, 13.082], [-3.44, -1.81, 13.089], [-6.987, 4.237, 13.12], [-8.511, -0.057, 13.15], [-5.894, -0.938, 13.196], [-8.986, 2.522, 13.196], [-2.981, 7.751, 13.199], [-1.921, 2.538, 13.25], [-4.439, 3.37, 13.293], [-7.538, -5.221, 13.298], [-3.975, 0.757, 13.299], [-2.459, 5.156, 14.824], [-1.446, -0.092, 14.856], [-5.476, -3.546, 14.86], [-6.476, 1.646, 14.86], [-7.474, -1.24, 15.149], [-4.484, 7.435, 15.165], [-8.466, 3.985, 15.18], [-3.452, 2.234, 15.239], [-5.471, 4.571, 15.665], [-9.48, 1.073, 15.668], [-4.465, -0.677, 15.684], [-8.457, -4.106, 15.701], [-3.949, -3.264, 17.18], [-7.968, -6.742, 17.197], [-4.967, 1.952, 17.206], [-8.974, -1.518, 17.177], [-3.462, 6.298, 17.181], [-7.477, 2.818, 17.187], [-2.459, 1.084, 17.203], [-6.477, -2.383, 17.19], [-1.958, -1.539, 17.194], [-5.97, -5.004, 17.189], [-2.957, 3.696, 17.192], [-6.985, 0.2, 17.193], [-4.463, -0.66, 18.634], [-8.479, -4.118, 18.644], [-5.455, 4.563, 18.637], [-9.484, 1.07, 18.636], [-2.457, 5.137, 19.136], [-6.47, 1.657, 19.118], [-1.451, -0.079, 19.119], [-5.462, -3.556, 19.119], [-4.449, 7.444, 19.601], [-8.472, 3.981, 19.583], [-3.455, 2.259, 19.609], [-7.484, -1.241, 19.602], [-3.956, 4.855, 21.109], [-7.985, 1.361, 21.032], [-2.954, -0.365, 21.026], [-6.986, -3.839, 21.034], [-1.458, 3.978, 21.112], [-5.466, 0.503, 21.029], [-2.447, 9.176, 21.034], [-6.451, 5.711, 21.037], [-1.952, 6.58, 21.11], [-5.959, 3.126, 21.035], [-0.956, 1.391, 21.038], [-4.966, -2.106, 21.029]]}, "structure_relaxed_in_r2scan": {"lattice_angstrom": [[-2.007, 10.427, 0.0], [-8.027, -6.951, 0.0], [-0.472, 1.652, 37.997]], "species": ["Ta", "Ta", "Ta", "Ta", "V", "V", "V", "V", "Ta", "Ta", "Ta", "Ta", "V", "V", "V", "V", "V", "V", "V", "V", "V", "V", "V", "V", "Ge", "Ge", "Ge", "Ge", "Ge", "Ge", "Ge", "Ge", "Ge", "Ge", "Ge", "Ge", "Ge", "Ge", "Ge", "Ge", "Ge", "Ge", "Ge", "Ge", "Ge", "Ge", "Ge", "Ge", "Ge", "Ge", "Ge", "Ge", "Ge", "Ge", "Ge", "Ge", "Ge", "Ge", "Ge", "Ge", "Ge", "Ge", "Ge", "Ge", "Ge", "Ge", "Ge", "Ge", "Ge", "Ge", "Ge", "Ge", "Ge", "Ge", "Ge", "Ge", "Ge", "Ge", "Ge", "Ge", "Ge", "Ge", "Ge", "Ge", "Ge", "Ge", "Ge", "Ge", "Ge", "Ge", "Ge", "Ge", "Ge", "Ge", "Ge", "Ge", "Ge", "Ge", "Ge", "Ge", "Ge", "Ge", "Ge", "Ge", "Ge", "Ge", "Ge", "Ge", "Ge", "Ge", "Ge", "Ge", "Ge", "Ge", "Ge", "Ge", "Ge", "Ge", "Ge", "Ge", "V", "Ge", "V", "Ge", "Ge", "Ge", "Ge", "Ge", "Ge", "Ge", "Ge", "Ge", "Ge", "Ge", "V", "V", "V", "V", "V", "V", "V", "V", "V", "V", "V", "V", "Ta", "Ta", "Ta", "Ta", "V", "V", "V", "V", "Ta", "Ta", "Ta", "Ta", "V", "V", "V", "V", "V", "V", "V", "V", "V", "V", "V", "V", "Ta", "Ta", "Ta", "Ta", "V", "V", "V", "V", "Ta", "Ta", "Ta", "Ta", "V", "V", "V", "V", "V", "V", "V", "V", "V", "V", "V", "V"], "cartesian_positions_angstrom": [[-8.035, 2.31, -15.606], [-3.02, 0.614, -15.488], [-7.066, -2.925, -15.487], [-3.983, 5.767, -15.49], [-4.019, -2.325, -15.105], [-4.984, 2.926, -14.985], [-8.082, -5.781, -14.984], [-9.028, -0.635, -14.986], [-6.042, -0.012, -14.718], [-7.02, 5.199, -14.718], [-3.015, 8.691, -14.72], [-2.014, 3.471, -14.485], [-3.542, -0.821, -13.21], [-5.553, -2.652, -13.214], [-4.972, 6.942, -13.215], [-8.522, 0.865, -13.181], [-6.53, 2.616, -13.192], [-9.051, 3.465, -13.186], [-4.478, 4.463, -12.887], [-1.629, 0.845, -12.887], [-7.952, -1.834, -12.89], [-4.099, 1.801, -12.862], [-7.544, -4.443, -12.854], [-2.423, 6.119, -12.86], [-3.019, 8.717, -12.18], [-6.047, -0.01, -12.179], [-7.003, 5.199, -12.177], [-2.009, 3.48, -11.788], [-4.021, -2.314, -11.231], [-8.031, 2.314, -11.137], [-8.636, -0.338, -10.94], [-8.018, -6.257, -10.94], [-5.437, 3.102, -10.944], [-6.584, -3.106, -10.927], [-3.431, 0.304, -10.926], [-4.046, 6.314, -10.926], [-2.006, 3.482, -8.962], [-0.011, 0.079, -8.57], [-8.086, -0.044, -8.569], [-5.947, 3.451, -8.571], [-6.091, -3.407, -8.54], [-3.923, 0.036, -8.538], [-4.032, 6.864, -8.536], [-4.011, -2.314, -7.804], [-7.99, 4.652, -7.811], [-6.02, 1.124, -7.808], [-2.032, 8.133, -7.807], [-3.917, 4.555, -7.765], [-1.98, 1.283, -7.763], [-8.14, -2.354, -7.763], [-8.027, -2.317, -5.325], [-2.007, 8.11, -5.325], [-6.02, 1.158, -5.325], [-8.027, 4.634, -5.325], [-2.007, 1.158, -5.325], [-4.013, 4.634, -5.325], [-4.013, -2.317, -5.325], [-6.02, -1.158, -4.506], [-8.027, 2.317, -4.506], [-4.013, 2.317, -4.506], [-6.02, 5.793, -4.506], [-8.027, -4.634, -4.506], [-2.007, 5.793, -4.506], [-2.007, -1.158, -4.506], [-6.02, -1.158, -2.048], [-8.027, 2.317, -2.048], [-4.013, 2.317, -2.048], [-6.02, 5.793, -2.048], [-8.027, -4.634, -2.048], [-2.007, 5.793, -2.048], [-2.007, -1.158, -2.048], [-4.013, 0.0, -1.229], [-6.02, 3.476, -1.229], [-2.007, 3.476, -1.229], [-4.013, 6.951, -1.229], [-6.02, -3.476, -1.229], [-8.027, 0.0, -1.229], [-2.007, 10.427, -1.229], [-4.013, 0.0, 1.229], [-6.02, 3.476, 1.229], [-2.007, 3.476, 1.229], [-4.013, 6.951, 1.229], [-6.02, -3.476, 1.229], [-8.027, 0.0, 1.229], [0.0, 0.0, 1.229], [-2.007, 1.158, 2.048], [-4.013, 4.634, 2.048], [-8.027, -2.317, 2.048], [-2.007, 8.11, 2.048], [-4.013, -2.317, 2.048], [-6.02, 1.158, 2.048], [-8.027, 4.634, 2.048], [-2.007, 1.158, 4.506], [-4.013, 4.634, 4.506], [-8.027, -2.317, 4.506], [-2.007, 8.11, 4.506], [-4.013, -2.317, 4.506], [-6.02, 1.158, 4.506], [-8.027, 4.634, 4.506], [-8.027, -4.634, 5.325], [-2.007, 5.793, 5.325], [-6.02, -1.158, 5.325], [-8.027, 2.317, 5.325], [-2.007, -1.158, 5.325], [-4.013, 2.317, 5.325], [-6.02, 5.793, 5.325], [-5.994, -1.102, 7.713], [-8.047, -4.618, 7.715], [-5.998, 5.816, 7.787], [-3.915, 2.331, 7.814], [-1.974, -1.126, 7.821], [-8.058, 2.422, 7.809], [-1.976, 5.748, 7.88], [-6.04, -3.434, 8.426], [-4.023, -0.02, 8.651], [-4.007, 6.997, 8.636], [-7.961, -0.066, 8.746], [-5.885, 3.532, 8.704], [-1.931, 3.445, 8.832], [-0.065, 0.137, 8.874], [-7.858, 2.242, 10.261], [-7.065, -3.423, 10.662], [-1.076, 2.154, 10.954], [-7.364, -0.869, 11.047], [-5.436, 4.14, 11.078], [-4.381, 7.327, 11.049], [-4.418, -0.534, 11.082], [-1.768, 8.073, 11.142], [-8.854, 4.218, 11.116], [-3.555, 2.152, 11.259], [-2.435, 5.014, 12.259], [-1.506, -0.013, 12.231], [-6.452, 1.636, 12.22], [-5.34, -3.633, 12.321], [-8.049, -2.723, 13.097], [-4.983, 5.881, 13.062], [-3.492, -1.853, 13.067], [-7.014, 4.202, 13.119], [-8.546, -0.092, 13.164], [-5.934, -0.975, 13.171], [-9.008, 2.525, 13.16], [-3.01, 7.728, 13.207], [-1.946, 2.52, 13.25], [-4.482, 3.35, 13.302], [-7.553, -5.272, 13.27], [-4.029, 0.704, 13.306], [-2.503, 5.138, 14.827], [-1.492, -0.118, 14.824], [-5.53, -3.561, 14.852], [-6.507, 1.636, 14.8], [-7.523, -1.256, 15.149], [-4.516, 7.423, 15.153], [-8.502, 3.964, 15.172], [-3.506, 2.217, 15.238], [-5.51, 4.556, 15.66], [-9.515, 1.058, 15.662], [-4.514, -0.697, 15.67], [-8.496, -4.121, 15.703], [-3.982, -3.272, 17.14], [-7.998, -6.754, 17.139], [-5.005, 1.941, 17.151], [-9.005, -1.529, 17.14], [-3.5, 6.286, 17.136], [-7.512, 2.806, 17.135], [-2.487, 1.075, 17.154], [-6.519, -2.389, 17.147], [-1.987, -1.55, 17.138], [-6.002, -5.024, 17.142], [-2.994, 3.677, 17.145], [-7.017, 0.196, 17.133], [-4.495, -0.666, 18.593], [-8.513, -4.128, 18.604], [-5.482, 4.549, 18.593], [-9.511, 1.06, 18.59], [-2.482, 5.124, 19.097], [-6.493, 1.647, 19.067], [-1.484, -0.088, 19.068], [-5.499, -3.563, 19.068], [-4.482, 7.426, 19.566], [-8.504, 3.961, 19.543], [-3.485, 2.243, 19.571], [-7.519, -1.253, 19.572], [-3.98, 4.841, 21.072], [-8.016, 1.342, 20.994], [-2.993, -0.383, 20.99], [-7.026, -3.857, 20.995], [-1.494, 3.97, 21.081], [-5.492, 0.484, 20.993], [-2.473, 9.152, 20.991], [-6.478, 5.697, 20.991], [-1.985, 6.558, 21.074], [-5.982, 3.116, 21.0], [-0.988, 1.373, 21.0], [-4.989, -2.116, 20.989]]}}], "notes_on_the_results": {"notes": ["at electron barriers under 0.28 eV the Fermi level is inside r²SCAN's own conduction band, whose electrons may hold the barrier up", "at hole barriers under 0.02 eV the Fermi level is inside r²SCAN's own valence band, whose holes may hold the barrier up", "in 2 of its 3 cells the two crystals have mixed, so the interface isn't abrupt: the barrier there is that of the mixed layer found, and not of the contact's own crystal and face, and the interface energy includes the heat of that reaction, as far as this thin cell and short search let it go", "the search could add or remove atoms at the chemical potentials given, as if from a reservoir, and the interface energy includes what that gained; had the two crystals been their only source, with pure elements left over, the same cells would give 0.30 J/m², or less if those elements reacted in turn"]}, "run_times": ["structure search with the learned potential PET-MAD, 3 runs (127 to 195 atoms): 496 to 998 s each on 16 vCPUs (AMD EPYC, Intel Xeon).", "r²SCAN relaxation in our DFT code (127 atoms): 192 s on 16 vCPUs (AMD EPYC).", "r²SCAN single point in our DFT code (127 atoms): 856 s on 16 vCPUs (AMD EPYC).", "r²SCAN relaxation in our DFT code, 2 runs (194 to 195 atoms): 378 to 424 s each on 60 vCPUs (Intel Xeon).", "r²SCAN single point in our DFT code, 2 runs (194 to 195 atoms): 283 to 353 s each on 60 vCPUs (Intel Xeon)."]}